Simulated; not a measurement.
{"title": "Diffusion of Sb through Ru₂Al₃, by Al vacancies", "series": ["Guests in Ru₂Al₃, on the Al site", "Sb in intermetallic compounds, on a host atom's site"], "method": "Plane-wave PAW DFT in our DFT code, in a neutral periodic cell of the ideal crystal, of fixed size, at 0 K, with no zero-point energy or spin–orbit coupling. The learned potential PET-MAD-S 1.6 proposed starting structures, and gives none of the values. r²SCAN relaxed them with quicker settings: a 2×2×2 k-mesh, a smearing of 0.2 eV, coarser grids, larger cores for a host's late metals, and plane waves that fade out around 390 eV. r²SCAN's energies are single points at those structures, on a 5×5×5 mesh (interpolated from a coarser one) with that cutoff at 450 eV and a search for lower electronic and magnetic states, and are extrapolated from a smearing of 0.1 eV to none. PBEsol, RPBE and optB86b-vdW gave single points on the coarse mesh, with spin only where r²SCAN has moments and with those structures stretched to each one's own lattice, and take r²SCAN's correction for the mesh.", "search": "The potential found 19 forms and tried 59 paths between them. r²SCAN then made 24 relaxations, screened the saddles that could matter by single points, and made 4 climbing-image elastic bands, from bent starts. No saddle's vibrations were calculated. The search allows one vacancy, within 5.0 Å of the guest, and at most one host atom on a wrong site, so it leaves out clusters of vacancies. This is diffusion through the perfect lattice, while in a real film grain boundaries are often much faster.", "definitions": "The migration barrier is the highest saddle of the lowest path found on which the guest can travel without end, over the defect's lowest form. The pair has to travel as a whole, so the vacancy must also get round the guest, or leave it and come back. A binding energy is positive where the two attract. The activation energies are the highest saddle over the lone guest on its site, with and without the cost of making the vacancy, and hold at low temperature while few guests are paired. But where a vacancy costs less than the binding energy, most guests on these sites are paired in equilibrium, so the one with equilibrium vacancies counts from the pair, and equals the migration barrier. Clusters aren't allowed for. A guest that prefers another sort of site has to pay that difference too. A removed host atom goes to a reservoir at either of two limits. Each is where the host meets that pure element (hexagonal close-packed Ru; face-centred cubic Al) or, if that comes first, where the other element's vacancies cost nothing. Each method has its own limits, which are named as in r²SCAN. These are outer bounds, which ignore antisites, the host's other compounds and any that the guest would form. A relaxation volume is by how much the defect would swell the crystal at a fixed shape (which the bulk modulus also assumes), and directions are on the conventional cell's three axes.", "known_errors": "Against measurements, the main method's activation energies with equilibrium vacancies, taken at a pure element's chemical potential or midway between the two and not at these records' narrower limits, were 51% off on average (2.25 eV, and at worst 101% too high, for Mo in MoSi₂) for 10 cases in TiC, ZrC, NbC, NiAl, MoSi₂, TiSi₂, CoSi₂ and TiN, and 9 were too high. That misses our mark for the values. The other functionals erred alike. The cell's size and the search's limits explain a part. The rest, which wasn't tested, is probably that real samples are off stoichiometry, and diffuse by clusters of defects or along boundaries. So diffusion in a real film may be many decades faster. The barrier wasn't checked apart from the other terms. In tests, a final mesh 1.6 times as dense moved 9 barriers by 0.01 eV on average (0.4% of their size, and 0.03 eV at most), and 21 vacancies' formation energies by 0.03 eV on average (1.4% of their size, and 0.13 eV at most). Cells of twice the size moved 14 barriers by 0.09 eV on average (3.0% of their size, and 0.39 eV at most), and 12 vacancies' formation energies by 0.07 eV on average (2.3% of their size, and 0.29 eV at most). VASP in our DFT code's place moved 7 barriers by 0.01 eV on average (0.3% of their size, and 0.02 eV at most), and 4 vacancies' formation energies by 0.01 eV on average (0.3% of their size, and 0.02 eV at most). The search can miss a lower path or form. Of 53 routes that a test searched again, twice as hard and with other potentials, 4 ended with a saddle or a resting form over 0.1 eV lower, and 2 with one that much higher, by up to 23% of the barrier. Binding energies are less sure in proportion. The denser mesh moved 7 of them by 0.03 eV on average (9% of their size, and 0.06 eV at most), and the larger cells moved 10 by 0.04 eV (10%, and 0.14 eV at most).", "doubts": ["Some of these results are doubtful; see the notes after them."], "host": {"name": "Ru₂Al₃", "structure": "Os₂Al₃ type", "space_group": "I4/mmm (139)", "r²SCAN lattice constants, Å": [3.077, 3.077, 14.287], "r²SCAN bulk modulus, GPa": 194, "supercell": "125 sites, at least 13.01 Å from their images", "formation energy, eV per atom": {"r²SCAN": -0.77, "PBEsol": -0.67, "RPBE": -0.67, "optB86b-vdW": -0.67}, "r²SCAN mean Bader charges, e": {"Ru": -2.96, "Al": 1.98}, "r²SCAN chemical potentials, in eV from the pure elements'": {"Ru-rich": {"Ru": 0.0, "Al": -1.28}, "Al-rich": {"Ru": -1.91, "Al": 0.0}}}, "values": {"migration barrier, eV": {"r²SCAN": 1.77, "PBEsol": 1.61, "RPBE": 1.52, "optB86b-vdW": 1.58}, "vacancy's formation energy, eV": {"against pure Al": {"r²SCAN": 3.28, "PBEsol": 3.15, "RPBE": 2.89, "optB86b-vdW": 2.98}, "Ru-rich": {"r²SCAN": 2.0, "PBEsol": 2.03, "RPBE": 1.77, "optB86b-vdW": 1.87}, "Al-rich": {"r²SCAN": 3.28, "PBEsol": 3.15, "RPBE": 2.89, "optB86b-vdW": 2.98}}, "activation energy with equilibrium vacancies, eV": {"Ru-rich": {"r²SCAN": 3.05, "PBEsol": 2.98, "RPBE": 2.63, "optB86b-vdW": 2.76}, "Al-rich": {"r²SCAN": 4.33, "PBEsol": 4.1, "RPBE": 3.75, "optB86b-vdW": 3.88}}, "binding energy of the lowest pair, eV": {"r²SCAN": 0.72, "PBEsol": 0.66, "RPBE": 0.67, "optB86b-vdW": 0.68}, "activation energy at a fixed concentration of vacancies, eV": {"r²SCAN": 1.05, "PBEsol": 0.95, "RPBE": 0.86, "optB86b-vdW": 0.9}, "the path's highest hop that moves the guest": {"in which": "the guest moves 2.2 Å", "its top over the lowest pair, eV": {"r²SCAN": 1.49, "PBEsol": 1.38, "RPBE": 1.28, "optB86b-vdW": 1.32}}, "directions": "That barrier is for travel within the (0 0 1) plane or any equivalent. A vacancy that goes further than 5.0 Å from the guest wasn't tried, and might open more directions at that barrier.", "migration barrier in all three dimensions (an upper bound), eV": {"r²SCAN": 4.11, "PBEsol": 3.97, "RPBE": 3.6, "optB86b-vdW": 3.78}, "agreement": "r²SCAN, PBEsol, RPBE and optB86b-vdW put the migration barrier from 1.52 to 1.77 eV, a spread of 14% of r²SCAN's value."}, "rates": {"about": "Each is log₁₀ of a rate in s⁻¹, as ν exp(−E/kT) with that functional's energy. ν is 6 THz, the frequency in a sine-shaped well of the limiting hop's r²SCAN height, length and mass. That leaves out the entropy and the number of equivalent hops, which can add two or more decades, and an error of 0.1 eV is 0.75 decades at 400 °C.", "one pair's passages over the highest saddle": {"100 °C": {"r²SCAN": -11.1, "PBEsol": -9.0, "RPBE": -7.8, "optB86b-vdW": -8.6}, "400 °C": {"r²SCAN": -0.4, "PBEsol": 0.7, "RPBE": 1.4, "optB86b-vdW": 0.9}, "800 °C": {"r²SCAN": 4.5, "PBEsol": 5.2, "RPBE": 5.6, "optB86b-vdW": 5.4}}}, "the lowest form, in r²SCAN": {"form": "The guest is on a site of Al, 0.1 Å from its centre. Empty site: Al (2.7 Å from the guest).", "guest's nearest atoms' distances, Å": {"Ru": [2.61, 2.61, 2.61, 2.61, 2.72, 2.72, 2.72, 2.72], "Al": [2.94, 3.15, 3.15, 3.15, 3.15]}, "guest's Bader charge, e": 0.31, "guest's Bader volume, Å³": 16.7, "guest's moment, μB": 0.0, "relaxation volume, Å³": 0.0, "atoms around the guest (x y z from it, Å)": "Ru -1.55 1.55 1.42; Ru -1.55 -1.55 1.42; Ru 1.55 1.55 1.42; Ru 1.55 -1.55 1.42; Ru 1.54 1.54 -1.63; Ru -1.54 1.54 -1.63; Ru 1.54 -1.54 -1.63; Ru -1.54 -1.54 -1.63; Al 0.00 0.00 -2.94; Al 0.00 3.15 -0.10; Al 3.15 0.00 -0.10; Al -3.15 0.00 -0.10; Al 0.00 -3.15 -0.10"}, "the highest saddle, in r²SCAN": {"on a hop in which": "an atom of Al moves 2.58 Å", "that atom's nearest atoms' distances, Å": {"Ru": [2.4, 2.49, 2.91, 3.04], "Al": [2.51, 2.53, 2.7], "Sb": [2.66]}, "guest's nearest atoms' distances, Å": {"Ru": [2.56, 2.58, 2.58, 2.6, 2.69], "Al": [2.66, 2.74, 2.76, 2.8, 2.92, 3.03, 3.12, 3.15]}, "guest's Bader charge, e": -0.29, "guest's Bader volume, Å³": 18.9, "guest's moment, μB": 0.0, "relaxation volume, Å³": 1.6, "atoms around the guest (x y z from it, Å)": "Ru 1.55 1.52 1.35; Ru 1.54 -1.58 1.34; Ru -1.58 -1.56 1.31; Ru -1.54 1.52 1.45; Al -2.40 0.84 -0.79; Ru -0.03 -0.03 -2.69; Al 1.60 1.58 -1.56; Al 1.59 -1.64 -1.54; Al -1.65 -1.65 -1.55; Al 0.00 -0.05 2.92; Al -0.07 3.03 0.04; Al 3.12 -0.03 0.08; Al -0.02 -3.15 0.07"}, "path": {"about": "Energies here are r²SCAN's with the quicker settings, over form A, which is the lowest with the final ones. These hops can be repeated without end, and each round advances the guest by 1.54 Å along [1 0 0] on average.", "forms": {"A": {"energy, eV": 0.0, "form": "The guest is on a site of Al, 0.1 Å from its centre. Empty site: Al (2.7 Å from the guest)."}, "B": {"energy, eV": 0.41, "form": "The guest is on a site of Al, 0.25 Å from its centre. Empty site: Al (2.5 Å from the guest)."}, "C": {"energy, eV": 0.7, "form": "The guest is on a site of Al, 0.1 Å from its centre. Empty site: Al (3.0 Å from the guest)."}}, "hops": [{"from": "B", "to": "C", "in which": "an atom of Al moves 2.58 Å", "top, eV": 1.76}, {"from": "C", "to": "B", "in which": "an atom of Al moves 2.58 Å", "top, eV": 1.76}, {"from": "B", "to": "B", "in which": "the guest moves 2.2 Å", "top, eV": 1.48}]}, "notes_on_the_results": {"doubts": ["A host atom's hop limits the path, and atoms can take wrong sites well under its top. Cycles with two host atoms on wrong sites weren't tried, so the barrier is an upper bound."]}, "run_times": ["r²SCAN relaxation of the perfect supercell, in our DFT code (125 atoms): 48 s on 16 vCPUs (AMD EPYC).", "r²SCAN single points at the full cutoff, on the fine mesh with a search for lower electronic states, and on the coarse mesh, in our DFT code, 7 runs (124 to 125 atoms): 29 to 34 s each on one H100.", "single points in PBEsol, RPBE, optB86b-vdW, in our DFT code, 4 runs (124 to 125 atoms): 12 to 33 s each on one H100.", "relaxations of a reference crystal or molecule in each functional, in our DFT code, 8 runs (1 to 6 atoms): 5 to 57 s each on 8 vCPUs (AMD EPYC).", "a search for forms and paths with the learned potential PET-MAD-S 1.6, which only proposes structures (124 atoms): 523 s on 8 vCPUs (Intel Xeon).", "a stretch of the search for the lowest path, which is many r²SCAN relaxations and elastic bands, in our DFT code (124 atoms): 169 s on one H100.", "a search for single sites' forms with the learned potential PET-MAD-S 1.6, which only proposes structures, 2 runs (124 to 125 atoms): 104 to 643 s each on 4 vCPUs (AMD EPYC, Intel Xeon).", "r²SCAN relaxations of one site, in our DFT code, 2 runs (124 to 125 atoms): 126 to 258 s each on 8 vCPUs (AMD EPYC, AMD EPYC 9755)."]}